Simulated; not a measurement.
{"formula": "LaCuZn", "space_group": "C2/m", "property": "Bader charges", "method": {"name": "r²SCAN, with Bader's analysis of the density", "program": "our DFT code", "known_error": "In our tests on over 100 crystals, our DFT code's and VASP's mean charges of an element differed by 0.01 e in the median, and by about 0.3 e at most, in perchlorates, where our DFT code's match a calculation with all the electrons."}, "notes": ["A Bader charge is not an oxidation state: in a salt it's usually smaller, and in an alloy it also counts how the atoms share the space.", "Our own script averages the atoms' charges, and gives any maximum of the density on a bond between two like atoms of a non-metal or metalloid to those atoms.", "Electrons between the atoms, as in an electride, count as an atom's unless the density has a maximum there."], "structure": {"cell": {"a": 9.939, "b": 4.488, "c": 7.257, "beta": 129.61}, "sites": [["La", "4i", 0.051, 0, 0.2943], ["Cu", "4i", 0.3452, 0, 0.2899], ["Zn", "4i", 0.3245, 0, 0.8969]], "relaxed_in": "r²SCAN", "starting_structure": "a calculated one from the Alexandria database"}, "values": {"mean_charges_e": {"La": 1.3, "Cu": -0.77, "Zn": -0.53}, "mean_basin_volumes_Å3": {"La": 23.2, "Cu": 19.4, "Zn": 19.8}}, "ground_state": {"method": "r²SCAN", "program": "our DFT code", "energy_above_hull_meV_per_atom": 12, "magnetic_order": "none"}, "notes_on_the_results": {"notes": ["The remaining notes are on the crystal's structure and ground state.", "Another structure of this formula, one from Alexandria in space group Pnma, lies 5 meV per atom below the crystal."]}, "run_times": {"this_property": ["Our DFT code, r²SCAN single point with Bader charges (6 atoms, 672 k-points): 39 s on 4 vCPUs (AMD EPYC)."]}}